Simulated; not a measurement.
{"formula": "Ba2MgAl7", "space_group": "P-4m2", "property": "plasma frequency and Fermi velocity", "method": {"name": "r²SCAN", "program": "The DFT code and BoltzTraP2 26.3.1", "known_error": "In our tests on 28 metals, its plasma frequencies missed the measured ones by 13% in the median and were mostly too high, most of all in the magnets Fe and FeSn, at 1.7 and 2.6 times the measured."}, "notes": ["BoltzTraP2 interpolated the bands from 3696 irreducible k-points. The sums over the Fermi surface are at 300 K, without spin–orbit coupling. The plasma frequency is Drude's, unscreened. All electrons are taken to have one mean free path λ, which isn't calculated. Correlations that make electrons heavier are left out."], "structure": {"cell": {"a": 4.587, "c": 11.58}, "sites": [["Ba", "2g", 0, 0.5, 0.2571], ["Mg", "1a", 0, 0, 0], ["Al", "1b", 0.5, 0.5, 0], ["Al", "1c", 0.5, 0.5, 0.5], ["Al", "1d", 0, 0, 0.5], ["Al", "2g", 0, 0.5, 0.6291], ["Al", "2g", 0, 0.5, 0.8626]], "relaxed_in": "r²SCAN", "starting_structure": "a calculated one from the Alexandria database"}, "values": {"plasma_frequency_eV": 3.3, "rms_fermi_velocity_1e5_m_per_s": 6.71, "resistivity_times_mean_free_path_1e-16_ohm_m2": 32.1, "lowest_plasma_frequency_eV": 1.45, "highest_plasma_frequency_eV": 3.91, "resistivity_times_mean_free_path_along_best_axis_1e-16_ohm_m2": 23.3, "resistivity_times_mean_free_path_along_worst_axis_1e-16_ohm_m2": 130}, "ground_state": {"method": "r²SCAN", "program": "dft", "energy_above_hull_meV_per_atom": 0, "magnetic_order": "none"}, "notes_on_the_results": {"notes": ["The plasma frequency is 3.91 eV in the ab plane and 1.45 along c, with a root mean square of 3.30. On their own k-mesh, these sums have 0.23 states per eV and atom at the Fermi level.", "The resistivity times λ is 23.3 × 10⁻¹⁶ Ω m² in the ab plane and 130 along c, with a harmonic mean of 32.1."]}, "run_times": {"this_property": ["r²SCAN single point with band energies (10 atoms, 196 k-points, bands at 40 k-points): 15 s on 4 vCPUs (AMD EPYC).", "r²SCAN single point with band energies, 11 runs (10 atoms, 196 k-points): from 12 s (bands at 92 k-points) to 53 s (bands at 1,848 k-points) on 16 vCPUs (AMD EPYC), summing to 4.8 min.", "BoltzTraP2, band interpolation and Boltzmann transport, 5 runs (10 atoms, 6 bands): from 3 s (40 irreducible k-points) to 13 s (1,350 irreducible k-points) on 4 vCPUs (Intel Xeon), summing to 28 s.", "BoltzTraP2, band interpolation and Boltzmann transport (10 atoms, 6 bands, 3,696 irreducible k-points): 59 s on 32 vCPUs (AMD EPYC).", "Together these used 1.8 vCPU-hours."]}}